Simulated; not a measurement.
{"layers_of": "NH2", "formula": "H2N", "series": "Only the coverage changes.", "face": "NiSi(010)", "about": "Part of a network of reactions for the thermal atomic layer deposition of NiSi on itself. The slab was cut from the crystal at rev-vdW-DF2's lattice (a = 5.156, b = 3.364, c = 5.600 Å), and is 6.7 Å thick, with its lowest 40% of atoms held and Ni and Si outermost. In rev-vdW-DF2 its surface energy is 16% above that of the lowest face that was tried, (111), at chemical potentials midway between those of the film's equilibria with its two neighbouring solids. In rev-vdW-DF2's tests of this slab with Cl, CO and an adatom, a finer k-mesh than the energies' moved an energy of adsorption by up to 0.01 eV (0.9%), a wider cell (where the site was the same) by 0.05 eV (3.9%), and more held layers by 0.03 eV (2.3%), where the percentages are of those energies' mean size. Large adsorbates in the wide cell also shift the top atoms sideways, by up to 0.5 Å, which those tests don't cover. ", "method": "Plane-wave PAW DFT in our DFT code. rev-vdW-DF2 made the structures and vibrations, from starts that learned potentials proposed, and r²SCAN+rVV10, optB88-vdW and RPBE are single points on those structures. optB88-vdW is close kin to rev-vdW-DF2, so their agreement shows little. RPBE has no dispersion, so it binds large fragments too weakly, to the slab and to each other. A star marks what is adsorbed. Energies are electronic, with no zero-point energy unless they say so. PET-MAD ran with D3 dispersion. The slab is Ni40Si40, with its lowest 32 atoms held, in a cell of 1.16 nm² by 22.5 Å, with a dipole correction. Its k-mesh is 2×2 shifted for structures and 3×3 shifted for energies, which are extrapolated from a Gaussian smearing of 0.2 eV. Each energy had a search for lower electronic states. rev-vdW-DF2's also tested for a magnet, and the other methods have spin only where it found one. Each layer is the lowest that was found with every copy whole and touching the slab, and with no atom of the slab over about 1.8 Å from its site. It has to repeat with the cell, so an order that doesn't fit is missed. Copies may not come within bonding distance, of about 1.25 single bonds, except by metal, Si or B atoms, or as bare P. Nothing here tests a layer against breaking up, or against a compound of the film.", "known_errors": ["Against 9 binding energies of H, O and small molecules on Ru, Rh and Ir, derived from measurements, the mean absolute error was 0.33 eV (29% of the mean size) in rev-vdW-DF2, 0.49 (43%) in r²SCAN+rVV10, 0.33 (29%) in optB88-vdW and 0.29 (25%) in RPBE. In rev-vdW-DF2, all of them were too strong. RPBE's error is mostly that of NH₃ and two alkanes, which it binds too weakly or not at all. In rev-vdW-DF2, 7 differences between them of over 0.2 eV (0.61 on average) were 25% off, and 100% had the right sign. So rev-vdW-DF2 missed our pass mark (0.2 eV and 25%, with differences under 50% off and 85% right in sign). Trends between faces are barely tested. No measured case had a halogen, a precursor or a large ligand, or was on Mo or a compound.", "Against the 7 densest layers seen in vacuum on Ru and Rh, the mean absolute error was 0.10 of a layer (17% of the mean size) in rev-vdW-DF2, 0.14 (23%) in r²SCAN+rVV10, 0.10 (17%) in optB88-vdW and 0.08 (14%) in RPBE. Ours end where one more molecule binds by under 30 kT, partly at assumed temperatures, and Cl's and Br's were 56% and 31% too dense in rev-vdW-DF2, though slow sticking may limit the measured ones. Against 2 measured falls of binding with coverage on Ru, the mean absolute error was 0.18 eV (41% of the mean size) in rev-vdW-DF2, 0.15 (34%) in r²SCAN+rVV10, 0.18 (40%) in optB88-vdW and 0.07 (16%) in RPBE. So rev-vdW-DF2 met our pass mark (20% in the layers, and 0.2 eV and 50% in the falls). No measured case was of a large ligand, or on Mo or a compound.", "For 42 random fragments and faces, a search twice as long from another seed differed by 0.010 eV a copy on average over 216 counts (4% of their mean change with coverage), and 0.24 at worst, where no atom of the slab had moved by over 0.8 Å. Where one had, it was 0.037 eV a copy on average over 69 counts (11% of their mean change with coverage), and 0.23 at worst.", "In 54 random cases with no spin in the narrower cells, VASP's r²SCAN+rVV10 gave the changes in a copy's mean energy with coverage within 0.011 eV of this program's on average (2.4% of their mean size), and 0.05 eV at worst."], "search": "At each count the learned potential PET-MAD began 64 to 96 relaxations, of ordered and random arrangements and of changes to the lowest. Another learned potential also ranked the lowest, with short anneals. DFT relaxed up to 4 of each count, and a lower one may exist.", "reaction": "NH3(g) → NH2* + 0.5 H2(g)", "how_to_read": "A further copy's energy is the mean for those added since the row before. Structures have z from the clean slab's highest atom. Distances between copies leave out H. Only the last listed copy vibrates, with everything else still, and it needn't be a typical one.", "clean_face_in_rev-vdW-DF2": {"sides_Å": [[11.2, 0.0], [-5.6, 10.31]], "repeats_of_its_smallest_cell": 4, "work_function_eV": 5.01, "highest_atoms_Å": "Si 0.46 4.22 -1.63; Si 6.07 4.22 -1.63; Si 0.46 9.38 -1.63; Si 6.07 9.37 -1.63; Si 2.33 1.64 -1.63; Si 7.93 1.64 -1.63; Si 2.33 6.80 -1.62; Si -3.27 6.80 -1.63; Ni 4.52 2.54 -1.64; Ni -1.08 2.54 -1.64; Ni 4.52 7.70 -1.64; Ni -1.08 7.70 -1.64; Ni 3.88 5.13 -1.64; Ni -1.72 5.12 -1.64; Ni 3.88 10.28 -1.64; Ni -1.72 10.28 -1.65; Si 5.20 0.91 -0.01; Si -0.39 0.91 -0.01; Si 5.21 6.07 -0.01; Si -0.39 6.07 -0.01; Si 3.19 3.49 0.00; Si 8.79 3.49 0.00; Si 3.19 8.65 0.00; Si -2.41 8.65 0.00; Ni 1.06 2.65 -0.09; Ni 6.66 2.65 -0.09; Ni 1.06 7.81 -0.09; Ni 6.66 7.81 -0.09; Ni 1.74 0.07 -0.09; Ni 7.34 0.07 -0.09; Ni 1.74 5.23 -0.09; Ni 7.34 5.23 -0.09"}, "layers": [{"copies": 1, "per_nm²": 0.9, "each_further_copy_eV": {"rev-vdW-DF2": -0.97, "r²SCAN+rVV10": -1.1, "optB88-vdW": -0.99, "RPBE": -0.49, "range": "0.61 eV, 69% of their mean size (0.13 eV without RPBE)", "signs": "agree"}, "in_rev-vdW-DF2": {"copies_by_their_bonds": {"N to 2 Si": 1}, "bonds_to_the_slab_Å": {"N–Si": "1.95 to 1.99"}, "mean_bader_charge_e": -0.75, "work_function_eV": 4.49, "largest_move_of_a_slab_atom_Å": 0.26, "the_last_copy's_wavenumbers_cm-1": "160 295 432 581 869 920 1480 3265 3358", "structure_Å": "N 4.33 -0.32 1.28; H 5.00 -0.80 1.90; H 3.68 0.22 1.87"}}, {"copies": 4, "per_nm²": 3.5, "each_further_copy_eV": {"rev-vdW-DF2": -0.94, "r²SCAN+rVV10": -1.1, "optB88-vdW": -0.98, "RPBE": -0.49, "range": "0.61 eV, 70% of their mean size (0.16 eV without RPBE)", "signs": "agree"}, "mean_of_all_copies_eV": {"rev-vdW-DF2": -0.95, "r²SCAN+rVV10": -1.1, "optB88-vdW": -0.98, "RPBE": -0.49}, "in_rev-vdW-DF2": {"copies_by_their_bonds": {"N to 2 Si": 2, "N to 1 Si": 2}, "bonds_to_the_slab_Å": {"N–Si": "1.76 to 1.99"}, "to_the_nearest_other_copy_Å": "3.38 to 3.49", "mean_bader_charge_e": -0.77, "work_function_eV": 3.61, "largest_move_of_a_slab_atom_Å": 0.31, "the_last_copy_is_bonded": "N to 2 Si", "the_last_copy's_wavenumbers_cm-1": "168 311 443 608 864 909 1489 3244 3357", "structure_Å": "N 4.06 2.31 1.24; H 4.72 2.90 1.78; H 3.42 1.85 1.90; N -1.82 3.11 1.70; H -0.84 3.32 1.88; H -2.40 3.48 2.45; N 4.64 5.71 1.76; H 3.66 5.90 1.97; H 5.25 6.01 2.52; N 9.89 -0.20 1.26; H 10.52 -0.65 1.94; H 9.28 0.46 1.78"}}, {"copies": 6, "per_nm²": 5.2, "each_further_copy_eV": {"rev-vdW-DF2": -0.79, "r²SCAN+rVV10": -0.97, "optB88-vdW": -0.83, "RPBE": -0.33, "range": "0.64 eV, 88% of their mean size (0.18 eV without RPBE)", "signs": "agree"}, "mean_of_all_copies_eV": {"rev-vdW-DF2": -0.9, "r²SCAN+rVV10": -1.06, "optB88-vdW": -0.93, "RPBE": -0.44}, "in_rev-vdW-DF2": {"copies_by_their_bonds": {"N to 1 Si": 4, "N to 2 Si": 2}, "bonds_to_the_slab_Å": {"N–Si": "1.75 to 1.97"}, "to_the_nearest_other_copy_Å": "3.38 to 3.43", "mean_bader_charge_e": -0.77, "work_function_eV": 3.27, "largest_move_of_a_slab_atom_Å": 0.31, "the_last_copy_is_bonded": "N to 1 Si", "the_last_copy's_wavenumbers_cm-1": "156 168 330 502 594 815 1489 3345 3456", "structure_Å": "N 4.35 4.89 1.22; H 3.70 5.48 1.76; H 5.02 4.44 1.86; N -1.25 4.89 1.22; H -1.90 5.48 1.75; H -0.59 4.44 1.86; N -1.85 8.18 1.69; H -2.43 8.51 2.47; H -0.86 8.39 1.87; N 4.64 1.17 1.77; H 3.63 1.15 1.91; H 5.12 0.67 2.51; N 10.24 1.17 1.77; H 9.23 1.15 1.91; H 10.72 0.66 2.51; N 3.75 8.18 1.69; H 3.17 8.51 2.47; H 4.73 8.39 1.87"}}, {"copies": 8, "per_nm²": 6.9, "each_further_copy_eV": {"rev-vdW-DF2": -0.62, "r²SCAN+rVV10": -0.73, "optB88-vdW": -0.66, "RPBE": -0.14, "range": "0.59 eV, 110% of their mean size (0.11 eV without RPBE)", "signs": "agree"}, "mean_of_all_copies_eV": {"rev-vdW-DF2": -0.83, "r²SCAN+rVV10": -0.98, "optB88-vdW": -0.86, "RPBE": -0.36}, "in_rev-vdW-DF2": {"copies_by_their_bonds": {"N to 1 Si": 6, "N to 1 Ni and 1 Si": 1, "N to 2 Si": 1}, "bonds_to_the_slab_Å": {"N–Ni": "2.02", "N–Si": "1.76 to 1.94"}, "to_the_nearest_other_copy_Å": "2.90 to 3.14", "mean_bader_charge_e": -0.75, "work_function_eV": 3.22, "largest_move_of_a_slab_atom_Å": 0.46, "the_last_copy_is_bonded": "N to 1 Si", "the_last_copy's_wavenumbers_cm-1": "206 251 469 579 757 938 1521 3049 3410", "structure_Å": "N -2.05 8.48 1.77; H -2.90 8.51 2.33; H -1.53 7.61 2.00; N 2.56 2.83 1.38; H 2.19 3.33 2.19; H 3.09 1.98 1.68; N -0.67 5.93 1.75; H -1.19 5.07 2.02; H 0.19 6.00 2.30; N 3.67 8.12 1.68; H 4.64 8.34 1.95; H 3.03 8.38 2.43; N 10.44 0.78 1.81; H 11.22 0.52 2.41; H 9.60 0.26 2.08; N 4.43 5.10 1.26; H 5.11 4.75 1.95; H 3.80 5.79 1.71; N 9.14 3.39 1.81; H 9.72 2.57 2.08; H 8.30 3.42 2.38; N 4.64 0.85 1.77; H 5.35 1.16 2.43; H 4.33 -0.11 2.02"}}, {"copies": 9, "per_nm²": 7.8, "each_further_copy_eV": {"rev-vdW-DF2": 0.17, "r²SCAN+rVV10": 0.11, "optB88-vdW": 0.1, "RPBE": 0.74, "range": "0.64 eV, 229% of their mean size (0.07 eV without RPBE)", "signs": "agree"}, "mean_of_all_copies_eV": {"rev-vdW-DF2": -0.72, "r²SCAN+rVV10": -0.86, "optB88-vdW": -0.75, "RPBE": -0.24}, "in_rev-vdW-DF2": {"copies_by_their_bonds": {"N to 1 Si": 6, "N to 1 Ni and 1 Si": 2, "N to 2 Si": 1}, "bonds_to_the_slab_Å": {"N–Ni": "2.01 to 2.06", "N–Si": "1.77 to 1.91"}, "to_the_nearest_other_copy_Å": "2.77 to 2.92", "mean_bader_charge_e": -0.74, "work_function_eV": 3.04, "largest_move_of_a_slab_atom_Å": 0.37, "the_last_copy_is_bonded": "N to 1 Si", "the_last_copy's_wavenumbers_cm-1": "206 257 462 575 756 942 1509 3025 3409", "structure_Å": "N 3.52 3.45 1.79; H 4.36 2.97 2.12; H 2.71 3.19 2.37; N 0.44 7.09 1.62; H -0.26 7.61 2.16; H 1.18 6.70 2.21; N 4.84 0.65 1.80; H 3.92 0.99 2.11; H 5.57 0.90 2.46; N 8.11 2.76 1.35; H 8.67 1.92 1.64; H 7.78 3.26 2.18; N 3.64 8.58 1.77; H 4.14 7.70 2.01; H 2.79 8.65 2.34; N -2.14 8.39 1.80; H -1.57 9.17 2.15; H -3.01 8.33 2.34; N 4.88 5.98 1.75; H 4.25 5.21 2.02; H 5.73 5.95 2.31; N -1.27 4.94 1.29; H -0.66 4.50 2.00; H -1.94 5.55 1.79; N -0.90 0.91 1.76; H -1.18 -0.06 2.04; H -0.18 1.26 2.40"}}, {"copies": 10, "per_nm²": 8.7, "each_further_copy_eV": {"rev-vdW-DF2": 0.36, "r²SCAN+rVV10": 0.4, "optB88-vdW": 0.37, "RPBE": 1.11, "range": "0.75 eV, 134% of their mean size (0.04 eV without RPBE)", "signs": "agree"}, "mean_of_all_copies_eV": {"rev-vdW-DF2": -0.61, "r²SCAN+rVV10": -0.73, "optB88-vdW": -0.64, "RPBE": -0.1}, "in_rev-vdW-DF2": {"copies_by_their_bonds": {"N to 1 Si": 6, "N to 2 Ni": 2, "N to 1 Ni and 1 Si": 1, "N to 2 Si": 1}, "bonds_to_the_slab_Å": {"N–Ni": "1.96 to 2.01", "N–Si": "1.77 to 1.94"}, "to_the_nearest_other_copy_Å": "2.82 to 3.06", "mean_bader_charge_e": -0.68, "work_function_eV": 2.98, "largest_move_of_a_slab_atom_Å": 0.44, "the_last_copy_is_bonded": "N to 1 Si", "the_last_copy's_wavenumbers_cm-1": "150 249 321 502 584 789 1485 3384 3486", "structure_Å": "N 3.92 2.93 1.64; H 4.92 3.12 1.76; H 3.42 3.30 2.46; N 3.58 8.57 1.81; H 4.13 7.74 2.08; H 2.75 8.64 2.41; N -3.13 8.11 1.36; H -3.51 8.66 2.13; H -2.59 7.28 1.72; N 1.03 3.92 1.40; H 0.08 4.07 1.76; H 1.63 3.72 2.21; N 9.28 3.48 1.76; H 9.75 2.59 2.01; H 8.45 3.58 2.35; N 7.23 1.28 1.41; H 8.15 1.43 1.85; H 6.56 1.05 2.14; N -1.06 6.23 1.77; H -1.36 5.29 2.08; H -0.35 6.59 2.42; N 4.43 -0.06 1.19; H 5.13 -0.47 1.83; H 3.83 0.62 1.70; N 10.47 0.82 1.75; H 10.03 -0.09 2.00; H 11.31 0.96 2.32; N 4.81 5.96 1.82; H 3.93 5.50 2.06; H 5.56 5.63 2.42"}}, {"copies": 12, "per_nm²": 10.4, "mean_of_all_copies_eV": {"rev-vdW-DF2": -0.44, "r²SCAN+rVV10": -0.55, "optB88-vdW": -0.48, "RPBE": 0.09}, "in_rev-vdW-DF2": {"copies_by_their_bonds": {"N to 1 Ni and 1 Si": 6, "N to 1 Si": 3, "N to 2 Si": 2, "N to 1 Ni": 1}, "bonds_to_the_slab_Å": {"N–Ni": "2.01 to 2.13", "N–Si": "1.79 to 1.97"}, "to_the_nearest_other_copy_Å": "2.59 to 2.97", "mean_bader_charge_e": -0.72, "work_function_eV": 2.6, "largest_move_of_a_slab_atom_Å": 0.81, "the_last_copy_is_bonded": "N to 1 Ni and 1 Si", "the_last_copy's_wavenumbers_cm-1": "318 404 525 591 909 1006 1464 3246 3346", "structure_Å": "N 4.41 8.27 1.24; H 5.24 8.89 1.12; H 4.07 8.31 2.22; N 5.92 5.60 1.25; H 6.31 6.12 2.04; H 5.56 4.69 1.59; N 0.24 5.27 1.38; H 0.54 5.66 2.28; H 0.04 4.27 1.48; N 0.86 8.24 2.03; H 1.49 8.98 2.35; H 0.96 7.49 2.73; N 3.76 3.27 1.78; H 2.94 3.35 2.40; H 4.18 2.36 2.01; N 0.25 2.07 1.73; H -0.40 2.55 2.36; H 0.95 1.54 2.25; N -1.68 7.40 1.32; H -2.34 6.92 1.94; H -0.95 7.91 1.90; N 9.06 0.74 1.23; H 8.81 1.61 1.73; H 9.26 0.06 1.98; N 5.13 0.68 1.83; H 5.31 -0.31 2.07; H 5.87 1.20 2.31; N 8.87 3.63 1.84; H 9.43 4.39 2.25; H 7.94 3.68 2.26; N -3.11 9.82 1.64; H -2.38 10.46 1.99; H -3.63 9.41 2.42; N 3.17 5.99 1.36; H 2.65 6.76 1.82; H 3.48 5.30 2.05"}}, {"copies": 14, "per_nm²": 12.1, "mean_of_all_copies_eV": {"rev-vdW-DF2": -0.4, "r²SCAN+rVV10": -0.51, "optB88-vdW": -0.45, "RPBE": 0.13}, "in_rev-vdW-DF2": {"copies_by_their_bonds": {"N to 2 Si": 4, "N to 1 Ni and 1 Si": 4, "N to 1 Si": 4, "N to 1 Ni": 2}, "bonds_to_the_slab_Å": {"N–Ni": "2.00 to 2.16", "N–Si": "1.76 to 1.98"}, "to_the_nearest_other_copy_Å": "2.61 to 2.84", "mean_bader_charge_e": -0.73, "work_function_eV": 2.58, "largest_move_of_a_slab_atom_Å": 1.81, "the_last_copy_is_bonded": "N to 2 Si", "the_last_copy's_wavenumbers_cm-1": "304 402 539 648 931 1041 1491 3109 3249", "structure_Å": "N -1.61 3.87 1.64; H -0.70 3.32 1.90; H -2.31 3.69 2.37; N -3.26 9.29 1.62; H -3.91 8.65 2.10; H -2.61 9.69 2.31; N 6.64 2.76 2.10; H 7.02 3.60 2.56; H 7.08 1.97 2.59; N 4.60 8.40 1.50; H 5.42 8.97 1.20; H 4.65 8.25 2.52; N 0.76 2.63 2.09; H 1.41 3.21 2.63; H 0.94 1.68 2.44; N 3.20 6.14 1.36; H 3.52 5.37 1.98; H 2.72 6.87 1.91; N 9.63 0.68 1.41; H 8.92 1.44 1.43; H 10.15 0.73 2.30; N 3.92 3.44 1.81; H 4.89 3.09 2.01; H 3.28 3.13 2.54; N 2.12 8.97 2.46; H 2.51 9.08 3.40; H 1.16 9.33 2.45; N 4.72 0.52 1.77; H 3.78 0.92 1.91; H 5.32 1.10 2.37; N -2.34 6.22 2.65; H -2.32 5.58 3.44; H -2.32 7.18 2.97; N 6.00 5.83 1.21; H 5.66 4.93 1.58; H 6.54 6.28 1.97; N 0.38 5.68 1.52; H 0.70 6.56 1.93; H 0.54 4.95 2.22; N -1.14 7.69 0.83; H -0.32 7.73 0.19; H -0.86 8.24 1.66"}}, {"copies": 15, "per_nm²": 13.0, "mean_of_all_copies_eV": {"rev-vdW-DF2": -0.24, "r²SCAN+rVV10": -0.33, "optB88-vdW": -0.29, "RPBE": 0.32}, "in_rev-vdW-DF2": {"copies_by_their_bonds": {"N to 1 Si": 5, "N to 1 Ni and 1 Si": 4, "N to 2 Si": 3, "N to 1 Ni": 2, "N to 2 Ni": 1}, "bonds_to_the_slab_Å": {"N–Ni": "1.92 to 2.08", "N–Si": "1.76 to 1.92"}, "to_the_nearest_other_copy_Å": "2.53 to 2.77", "mean_bader_charge_e": -0.7, "work_function_eV": 2.42, "largest_move_of_a_slab_atom_Å": 1.49, "the_last_copy_is_bonded": "N to 2 Ni", "the_last_copy's_wavenumbers_cm-1": "209 311 480 629 699 840 1498 3295 3387", "structure_Å": "N 3.14 5.89 1.48; H 3.52 5.06 1.94; H 2.72 6.48 2.21; N 1.92 8.50 2.83; H 2.56 8.83 3.55; H 0.97 8.73 3.13; N -3.44 9.22 2.71; H -3.02 9.42 3.63; H -4.40 9.57 2.68; N -2.49 6.13 1.34; H -2.17 5.40 1.99; H -2.98 6.86 1.87; N 0.93 2.67 2.01; H 1.23 3.55 2.43; H 1.59 1.96 2.37; N 3.75 3.17 1.66; H 4.71 3.49 1.90; H 3.08 3.34 2.41; N -1.14 8.32 1.51; H -0.26 8.82 1.27; H -1.14 8.06 2.51; N 6.39 3.58 2.09; H 7.22 4.08 2.41; H 6.24 2.87 2.82; N 4.26 0.58 1.50; H 3.87 1.58 1.68; H 4.94 0.42 2.25; N -1.65 3.44 1.66; H -0.72 2.99 1.88; H -2.30 3.33 2.43; N 0.22 5.76 1.25; H 0.59 6.24 2.07; H -0.22 4.87 1.57; N 4.11 8.21 1.39; H 4.75 9.03 1.23; H 4.25 7.97 2.38; N 5.94 6.11 1.13; H 5.88 5.12 1.56; H 6.24 6.71 1.91; N 10.61 0.41 1.57; H 9.61 0.41 1.79; H 11.04 1.16 2.15; N 7.57 1.16 1.45; H 7.04 0.98 2.31; H 8.47 1.57 1.72"}}, {"copies": 16, "per_nm²": 13.9, "mean_of_all_copies_eV": {"rev-vdW-DF2": -0.16, "r²SCAN+rVV10": -0.21, "optB88-vdW": -0.22, "RPBE": 0.39}, "in_rev-vdW-DF2": {"copies_by_their_bonds": {"N to 2 Si": 8, "N to 1 Si": 4, "N to 1 Ni and 1 Si": 4}, "bonds_to_the_slab_Å": {"N–Ni": "2.04", "N–Si": "1.81 to 2.00"}, "to_the_nearest_other_copy_Å": "2.55 to 2.69", "mean_bader_charge_e": -0.82, "work_function_eV": 2.15, "largest_move_of_a_slab_atom_Å": 1.37, "the_last_copy_is_bonded": "N to 2 Si", "the_last_copy's_wavenumbers_cm-1": "279 415 474 600 927 1017 1493 3200 3297", "structure_Å": "N 4.24 1.73 1.31; H 3.55 1.14 0.76; H 3.90 1.77 2.29; N 6.42 1.38 2.84; H 5.76 1.35 3.62; H 7.29 0.95 3.16; N -1.36 6.88 1.31; H -2.05 6.29 0.76; H -1.70 6.93 2.29; N 2.35 8.59 1.20; H 2.07 9.57 1.43; H 2.17 8.02 2.04; N -3.25 8.60 1.20; H -3.53 9.57 1.43; H -3.43 8.02 2.04; N 0.82 6.54 2.84; H 0.16 6.51 3.62; H 1.69 6.11 3.17; N 0.82 1.38 2.84; H 0.16 1.35 3.62; H 1.69 0.95 3.17; N 4.24 6.88 1.31; H 3.55 6.29 0.76; H 3.90 6.93 2.29; N 7.95 3.44 1.20; H 7.67 4.42 1.43; H 7.77 2.86 2.04; N 2.35 3.44 1.20; H 2.07 4.42 1.43; H 2.17 2.86 2.04; N 4.98 9.51 1.72; H 4.35 9.66 2.53; H 5.70 8.85 2.05; N 9.84 1.73 1.31; H 9.15 1.14 0.76; H 9.49 1.77 2.28; N 4.98 4.35 1.72; H 4.35 4.50 2.53; H 5.70 3.69 2.06; N -0.62 4.35 1.72; H -1.25 4.50 2.53; H 0.10 3.69 2.05; N 6.42 6.54 2.84; H 5.76 6.51 3.63; H 7.29 6.11 3.17; N -0.62 9.51 1.72; H 0.10 8.85 2.05; H -1.25 9.66 2.53"}}], "denser_layers": "With 17 copies PET-MAD's relaxations left no such layer: two copies came within bonding distance (27 starts); one of the slab's atoms left its site (5 starts). DFT didn't try that count. So the last row is where the search ended, and a real layer may saturate before or after it.", "unevenness": "In rev-vdW-DF2 these counts lie above patches of a thinner and a denser layer: 10 (0.21 eV a cell), 12 (0.64 eV a cell), 15 (0.57 eV a cell). Either the copies gather into islands, or the denser layer rebuilds the face, or the cell or the search missed a lower arrangement.", "lower_structures": ["In rev-vdW-DF2, with 10 in the cell, a start in which two copies came within bonding distance ended 0.61 eV a cell lower, so that layer is at best metastable.", "In rev-vdW-DF2, with 12 in the cell, a start in which two copies came within bonding distance ended 1.26 eV a cell lower, so that layer is at best metastable.", "In rev-vdW-DF2, with 16 in the cell, a start in which one of the slab's atoms left its site ended 0.31 eV a cell lower, so that layer is at best metastable."], "whether_the_methods_agree_on_further_copies": {"margin_eV": 0.05, "on_each_member's_sign": {"agree": 6, "disagree": 0}, "on_each_pair's_order": {"agree": 14, "disagree": 0, "too_close_to_tell": 1}}, "doubts": ["Some of these results are doubtful; see the notes after them."], "notes_on_the_results": {"doubts": ["The layer of 16 had the program's warning on its electronic state: density in vacuum.", "With 12, 14, 15, 16 in the cell, atoms of the slab move by up to 1.8 Å, which the listed structures don't show. So those energies include a lifting of atoms or a rebuilding of the face, which wasn't searched for itself. They can lie several eV a cell above the lowest, so no further copy's energy is listed between such a row and the next."]}, "run_times": ["a search for a fragment's layers with the learned potential PET-MAD (140 atoms): 6,129 s on 16 vCPUs (Intel Xeon).", "anneals by molecular dynamics, and relaxations with a learned potential, and not DFT, 10 runs (83 to 128 atoms): 88 to 136 s each on one shared H100.", "relaxations with a learned potential, and not DFT, 10 runs (83 to 128 atoms): 1 to 6 s each on one shared H100.", "rev-vdW-DF2 relaxation of a slab in our DFT code, 41 runs (80 to 128 atoms): 40 to 348 s each on 16 vCPUs (AMD EPYC, Intel Xeon).", "rev-vdW-DF2 single point on a slab in our DFT code, with a search for lower electronic states, 12 runs (80 to 128 atoms): 25 to 1,363 s each on 16 vCPUs (AMD EPYC, Intel Xeon).", "r²SCAN+rVV10 single point on a slab in our DFT code, with a search for lower electronic states, 11 runs (80 to 128 atoms): 113 to 305 s each on 16 vCPUs (AMD EPYC, Intel Xeon).", "optB88-vdW single point on a slab in our DFT code, with a search for lower electronic states, 11 runs (80 to 128 atoms): 42 to 251 s each on 16 vCPUs (AMD EPYC, Intel Xeon).", "RPBE single point on a slab in our DFT code, with a search for lower electronic states, 11 runs (80 to 128 atoms): 28 to 123 s each on 16 vCPUs (AMD EPYC, Intel Xeon).", "rev-vdW-DF2 force constants of an adsorbate by finite differences in our DFT code, 10 runs (83 to 128 atoms): 233 to 762 s each on 16 vCPUs (AMD EPYC, Intel Xeon)."]}